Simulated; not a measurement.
{"material": "VGe₂ on 4H-SiC(000-1)", "family": "contacts to silicon carbide", "design": {"semiconductor": "4H-SiC", "face": "(000-1)", "contact": "VGe2"}, "name": "VGe₂ on 4H-SiC(000-1)", "semiconductor": "4H-SiC", "semiconductor_face": "(000-1)", "contact": "VGe2", "contact_structure": "CrSi₂ type", "contact_space_group": "P6_222", "spin": "none, so any magnetic order is left out", "terminating_element": null, "segregated_element": null, "method": "Periodic cells of alternating semiconductor and contact, each with two interfaces and its own orientation of the contact, which takes the strain. The learned potential PET-MAD chose each cell's endings and arrangement. Our DFT code then relaxed all but the semiconductor's middle in r²SCAN (PAW, 480 eV). A barrier joins r²SCAN's Fermi level to the bulk's HSE06 band edges through the electrostatic potential in that middle, with spin–orbit coupling in the valence edge. It is the named face's, and the interface energy is the mean of that face's and the opposite one's. The interface energy is against the bulk semiconductor and the strained contact, whose strain energy is the learned potential's, at the chemical potentials given, which are in the middle of any range that is left free, and against the pure element for any added atoms. That with no reservoir has each cell at the potentials that favour it least, of those that the two crystals allow. A relaxation has settled once its forces are under 0.12 eV/Å and the next step promises under 0.03 eV, or once they are under 0.35 eV/Å and two steps have gained under 0.03 eV.", "check_against_measurements": {"summary": "This method failed its comparison with measurements on such contacts. Against 8 published barriers of cleanly laid or reacted contacts on bare 6H-SiC, it was 0.39 eV off (root mean square), and 0.18 eV too high on average. Seven more, on oxygen-covered 3C-SiC, were 0.71 eV too low. Over all 15, the difference between two contacts was 0.51 eV off, which is worse than the 0.41 eV of predicting none, and had the right sign in only 12 of 23 pairs that differ by 0.2 eV or more. Most compounds, and interface energies, are unchecked. The calculated gaps are 0.11 to 0.14 eV under the measured ones in Hara's thesis (Kyoto University). So these values are this method's, and aren't known to be a real contact's.", "properties": {}}, "notes": ["on this polar face the barrier is rough, as the potential's slope in the semiconductor's middle is followed in a straight line to the face", "every interface is clean and at 0 K; the search lets the outer 3 to 4 Å of each crystal mix, which for a reactive metal can take up most or all of the contact, as that may be only 11 Å thick", "the search is short and can miss the lowest arrangement, and the barriers have no image lowering or band bending", "the k-mesh is shifted to leave out the zone's centre, so states at a band's very edge aren't sampled; a negative barrier means that the Fermi level lies in the band, and its size is rough", "VASP supplied the band edges' small steps from the k-mesh to the true extrema, and the spin–orbit shift", "the search could add or remove outer atoms, so the element that meets the contact needn't be the one that usually ends this face"], "electron_barrier_eV": 1.95, "hole_barrier_eV": 1.19, "hse06_band_gap_eV": 3.14, "interface_energy_J_per_m2": 2.1, "interface_energy_with_no_reservoir_J_per_m2": 2.15, "values_are": "means over the cells", "cells_without_a_result": 0, "barrier_standard_error_eV": 0.16, "barrier_standard_error_is": "from the 0.27 eV by which such a contact's cells usually scatter", "chemical_potentials_against_the_elements_eV": {"Si": -0.36, "C": -0.36, "V": -0.19, "Ge": -0.1}, "cells": [{"contact_face": "(0001)", "contact_strains_percent": [-1.7, -1.7], "area_angstrom2": 57.4, "formula": "C63Ge52Si63V28", "electron_barrier_eV": 1.85, "hole_barrier_eV": 1.28, "interface_energy_J_per_m2": 2.12, "rough_electron_barrier_at_the_opposite_face_eV": 1.44, "k_mesh": [4, 4, 1], "largest_force_eV_per_angstrom": 0.065, "relaxation_settled": true, "thickest_mixed_layer_angstrom": 0.0, "contact_atoms": 80, "contact_atoms_over_3.6_angstrom_from_the_semiconductors": 63, "structure_from_the_learned_potential": {"lattice_angstrom": [[6.152, 5.327, 0.0], [-7.689, 2.664, 0.0], [-4.396, 0.474, 42.792]], "species": ["V", "V", "Ge", "Ge", "V", "Ge", "Ge", "Ge", "Ge", "V", "V", "V", "Ge", "Ge", "Ge", "Ge", "Ge", "V", "Si", "Si", "Si", "Si", "Si", "Si", "Si", "C", "C", "C", "C", "C", "C", "C", "Si", "Si", "Si", "Si", "Si", "Si", "Si", "C", "C", "C", "C", "C", "C", "C", "Si", "Si", "Si", "Si", "Si", "Si", "Si", "C", "C", "C", "C", "C", "C", "C", "Si", "Si", "Si", "Si", "Si", "Si", "Si", "C", "C", "C", "C", "C", "C", "C", "Si", "Si", "Si", "Si", "Si", "Si", "Si", "C", "C", "C", "C", "C", "C", "C", "Si", "Si", "Si", "Si", "Si", "Si", "Si", "C", "C", "C", "C", "C", "C", "C", "Si", "Si", "Si", "Si", "Si", "Si", "Si", "C", "C", "C", "C", "C", "C", "C", "Si", "Si", "Si", "Si", "Si", "Si", "Si", "C", "C", "C", "C", "C", "C", "C", "Si", "Si", "Si", "Si", "Si", "Si", "Si", "C", "C", "C", "C", "C", "C", "C", "Ge", "Ge", "Ge", "Ge", "Ge", "V", "V", "V", "V", "V", "Ge", "Ge", "Ge", "Ge", "Ge", "V", "Ge", "Ge", "Ge", "Ge", "Ge", "Ge", "Ge", "V", "V", "V", "Ge", "Ge", "Ge", "Ge", "Ge", "Ge", "V", "V", "V", "Ge", "Ge", "Ge", "Ge", "Ge", "Ge", "V", "V", "V", "Ge", "Ge", "Ge", "Ge", "Ge", "Ge", "V", "V", "V", "Ge", "Ge", "Ge", "Ge", "Ge", "Ge", "V", "V", "V"], "cartesian_positions_angstrom": [[-3.285, 5.751, -15.091], [1.338, 6.637, -15.027], [-5.33, 3.982, -15.04], [-0.742, 4.873, -15.024], [-0.215, 2.226, -14.998], [-1.184, 7.509, -15.024], [3.916, 5.747, -15.023], [-2.741, 3.085, -15.006], [1.986, 3.943, -14.828], [5.29, 5.366, -12.939], [-4.104, 3.394, -12.944], [0.526, 4.51, -12.91], [-2.28, 5.372, -12.803], [1.174, 1.85, -12.8], [2.693, 6.115, -12.786], [0.039, 7.062, -12.732], [-1.477, 2.687, -12.706], [3.023, 3.612, -12.237], [-1.567, 7.978, -10.46], [-4.63, 2.682, -10.453], [0.038, 5.331, -10.438], [-3.037, 5.304, -10.393], [1.488, 2.659, -10.375], [3.079, 5.372, -10.354], [-1.52, 2.658, -10.303], [3.078, 3.547, -9.852], [-6.177, 3.544, -9.78], [-1.514, 6.206, -9.779], [-3.074, 3.545, -9.763], [1.54, 6.244, -9.751], [0.0, 3.565, -9.725], [-1.536, 0.887, -9.727], [-6.162, 3.549, -7.888], [3.076, 3.553, -7.9], [-1.529, 6.215, -7.886], [1.537, 6.23, -7.871], [-3.077, 3.55, -7.866], [-1.536, 0.891, -7.848], [-0.001, 3.56, -7.844], [-4.621, 4.445, -7.272], [4.612, 4.432, -7.265], [1.548, 4.446, -7.261], [-1.541, 4.445, -7.245], [-0.003, 7.108, -7.249], [0.001, 1.778, -7.241], [-3.077, 1.781, -7.24], [0.003, 1.776, -5.349], [1.544, 4.442, -5.355], [-4.616, 4.444, -5.361], [4.613, 4.436, -5.358], [-3.076, 1.779, -5.348], [-1.538, 4.444, -5.35], [-0.0, 7.106, -5.355], [-6.149, 3.553, -4.723], [3.077, 3.552, -4.724], [-3.077, 3.556, -4.723], [-1.538, 6.218, -4.722], [-1.538, 0.886, -4.723], [0.002, 3.554, -4.724], [1.538, 6.216, -4.722], [-6.152, 3.552, -2.832], [3.076, 3.552, -2.832], [-3.076, 3.552, -2.832], [-1.538, 6.215, -2.832], [-1.538, 0.888, -2.832], [0.0, 3.552, -2.832], [1.538, 6.215, -2.832], [-4.614, 2.664, -2.209], [-3.076, 5.327, -2.209], [-1.538, 2.664, -2.209], [0.0, 5.327, -2.209], [0.0, 0.0, -2.209], [1.538, 2.664, -2.209], [3.076, 5.327, -2.209], [-4.614, 2.664, -0.315], [-3.076, 5.327, -0.315], [-1.538, 2.664, -0.315], [0.0, 5.327, -0.315], [0.0, 0.0, -0.315], [1.538, 2.664, -0.315], [3.076, 5.327, -0.315], [-6.152, 3.552, 0.315], [3.076, 3.552, 0.315], [-3.076, 3.552, 0.315], [-1.538, 6.215, 0.315], [-1.538, 0.888, 0.315], [0.0, 3.552, 0.315], [1.538, 6.215, 0.315], [-6.152, 3.552, 2.203], [3.076, 3.552, 2.203], [-3.076, 3.552, 2.203], [-1.538, 6.215, 2.203], [-1.538, 0.888, 2.203], [0.0, 3.552, 2.203], [1.538, 6.215, 2.203], [0.0, 1.776, 2.826], [1.538, 4.44, 2.826], [-4.614, 4.44, 2.826], [4.614, 4.44, 2.826], [-3.076, 1.776, 2.826], [-1.538, 4.44, 2.826], [0.0, 7.103, 2.826], [0.0, 1.777, 4.723], [1.539, 4.439, 4.725], [-4.613, 4.438, 4.721], [4.612, 4.438, 4.724], [-3.076, 1.777, 4.724], [-1.535, 4.439, 4.725], [-0.003, 7.102, 4.724], [-6.152, 3.551, 5.349], [3.076, 3.544, 5.355], [-3.075, 3.555, 5.353], [-1.542, 6.213, 5.358], [-1.537, 0.887, 5.349], [0.004, 3.552, 5.359], [1.534, 6.216, 5.352], [-6.146, 3.55, 7.24], [-1.538, 0.884, 7.241], [1.532, 6.215, 7.245], [-3.074, 3.558, 7.247], [3.074, 3.54, 7.25], [0.002, 3.547, 7.256], [-1.542, 6.209, 7.255], [3.07, 5.316, 7.833], [-1.541, 2.663, 7.852], [-4.609, 2.67, 7.852], [-7.677, 2.659, 7.859], [-0.009, 5.326, 7.885], [1.539, 2.649, 7.887], [-3.077, 5.33, 7.898], [3.064, 5.291, 9.726], [-1.568, 2.664, 9.752], [-4.587, 2.676, 9.755], [-7.682, 2.67, 9.762], [-0.015, 5.347, 9.794], [1.553, 2.649, 9.806], [-3.112, 5.326, 9.825], [-1.55, 0.87, 10.26], [1.545, 6.227, 10.294], [-0.009, 3.541, 10.338], [-3.063, 3.535, 10.438], [3.046, 3.57, 10.446], [-6.134, 3.511, 10.45], [-1.539, 6.26, 10.458], [-1.655, 0.764, 12.258], [-0.022, 3.516, 12.305], [1.774, 6.386, 12.283], [-5.167, 4.092, 12.396], [-2.218, 5.669, 12.408], [-0.706, 7.605, 12.467], [-2.646, 3.204, 12.607], [2.718, 3.928, 12.609], [4.616, 4.481, 14.482], [-4.576, 2.632, 14.539], [0.509, 1.035, 14.449], [-0.437, 6.122, 14.466], [-2.029, 1.785, 14.633], [2.071, 5.322, 14.627], [2.61, 2.645, 14.704], [0.021, 3.564, 14.766], [-2.573, 4.468, 14.721], [-1.742, 6.683, 16.722], [1.325, 3.111, 16.854], [-3.332, 2.222, 16.808], [-5.909, 3.106, 16.728], [3.385, 4.893, 16.8], [-1.276, 4.011, 16.856], [-0.744, 1.34, 16.816], [0.791, 5.78, 16.816], [-3.822, 4.898, 16.869], [4.377, 5.786, 19.002], [-0.233, 4.902, 19.014], [-4.868, 3.982, 18.99], [1.822, 6.66, 19.004], [-2.771, 5.802, 18.994], [0.28, 2.222, 19.014], [-0.746, 7.558, 19.007], [2.336, 4.009, 19.013], [-2.29, 3.115, 19.012], [-0.495, 6.226, 21.208], [2.591, 2.663, 21.186], [-2.031, 1.782, 21.197], [0.542, 0.896, 21.203], [2.08, 5.34, 21.201], [-2.54, 4.459, 21.189], [-4.589, 2.674, 21.202], [4.638, 4.453, 21.203], [0.024, 3.564, 21.199], [-1.784, 6.652, 23.412], [1.307, 3.107, 23.384], [-3.304, 2.221, 23.396], [-5.865, 3.12, 23.397], [3.358, 4.894, 23.392], [-1.26, 4.006, 23.386], [-0.747, 1.341, 23.384], [0.796, 5.783, 23.387], [-3.82, 4.893, 23.389], [4.391, 5.767, 25.582], [-0.233, 4.901, 25.568], [-4.831, 4.013, 25.6], [1.82, 6.671, 25.596], [-2.786, 5.741, 25.639], [0.282, 2.212, 25.572], [-0.738, 7.561, 25.564], [2.33, 4.009, 25.562], [-2.282, 3.124, 25.582]]}, "structure_relaxed_in_r2scan": {"lattice_angstrom": [[6.152, 5.327, 0.0], [-7.689, 2.664, 0.0], [-4.487, 0.375, 42.946]], "species": ["V", "V", "Ge", "Ge", "V", "Ge", "Ge", "Ge", "Ge", "V", "V", "V", "Ge", "Ge", "Ge", "Ge", "Ge", "V", "Si", "Si", "Si", "Si", "Si", "Si", "Si", "C", "C", "C", "C", "C", "C", "C", "Si", "Si", "Si", "Si", "Si", "Si", "Si", "C", "C", "C", "C", "C", "C", "C", "Si", "Si", "Si", "Si", "Si", "Si", "Si", "C", "C", "C", "C", "C", "C", "C", "Si", "Si", "Si", "Si", "Si", "Si", "Si", "C", "C", "C", "C", "C", "C", "C", "Si", "Si", "Si", "Si", "Si", "Si", "Si", "C", "C", "C", "C", "C", "C", "C", "Si", "Si", "Si", "Si", "Si", "Si", "Si", "C", "C", "C", "C", "C", "C", "C", "Si", "Si", "Si", "Si", "Si", "Si", "Si", "C", "C", "C", "C", "C", "C", "C", "Si", "Si", "Si", "Si", "Si", "Si", "Si", "C", "C", "C", "C", "C", "C", "C", "Si", "Si", "Si", "Si", "Si", "Si", "Si", "C", "C", "C", "C", "C", "C", "C", "Ge", "Ge", "Ge", "Ge", "Ge", "V", "V", "V", "V", "V", "Ge", "Ge", "Ge", "Ge", "Ge", "V", "Ge", "Ge", "Ge", "Ge", "Ge", "Ge", "Ge", "V", "V", "V", "Ge", "Ge", "Ge", "Ge", "Ge", "Ge", "V", "V", "V", "Ge", "Ge", "Ge", "Ge", "Ge", "Ge", "V", "V", "V", "Ge", "Ge", "Ge", "Ge", "Ge", "Ge", "V", "V", "V", "Ge", "Ge", "Ge", "Ge", "Ge", "Ge", "V", "V", "V"], "cartesian_positions_angstrom": [[-3.196, 5.846, -15.16], [1.48, 6.782, -15.06], [-5.255, 4.129, -15.109], [-0.64, 4.959, -15.038], [-0.135, 2.31, -15.033], [-1.073, 7.574, -15.106], [4.025, 5.838, -15.083], [-2.624, 3.179, -15.099], [2.09, 4.073, -14.875], [5.475, 5.434, -13.009], [-4.052, 3.368, -13.08], [0.687, 4.531, -12.931], [-2.46, 5.479, -12.811], [1.239, 1.868, -12.831], [2.822, 6.152, -12.812], [0.094, 7.034, -12.775], [-1.406, 2.852, -12.724], [2.915, 3.707, -12.18], [-1.577, 7.98, -10.505], [-4.625, 2.671, -10.468], [0.065, 5.297, -10.472], [-3.022, 5.316, -10.381], [1.487, 2.658, -10.36], [3.063, 5.394, -10.324], [-1.501, 2.661, -10.323], [3.085, 3.558, -9.849], [-6.168, 3.54, -9.791], [-1.497, 6.206, -9.79], [-3.066, 3.549, -9.783], [1.53, 6.246, -9.731], [0.004, 3.551, -9.697], [-1.538, 0.895, -9.732], [-6.161, 3.542, -7.898], [3.074, 3.556, -7.893], [-1.518, 6.212, -7.899], [1.533, 6.233, -7.864], [-3.074, 3.548, -7.872], [-1.534, 0.891, -7.854], [-0.0, 3.551, -7.835], [-4.618, 4.444, -7.276], [4.617, 4.43, -7.272], [1.547, 4.446, -7.254], [-1.541, 4.444, -7.243], [-0.002, 7.108, -7.242], [0.005, 1.771, -7.235], [-3.075, 1.781, -7.237], [0.003, 1.772, -5.347], [1.544, 4.44, -5.354], [-4.616, 4.442, -5.363], [4.614, 4.435, -5.361], [-3.076, 1.779, -5.348], [-1.54, 4.442, -5.351], [-0.002, 7.104, -5.352], [-6.148, 3.552, -4.722], [3.078, 3.551, -4.726], [-3.079, 3.555, -4.723], [-1.539, 6.216, -4.722], [-1.539, 0.885, -4.724], [0.002, 3.553, -4.724], [1.538, 6.215, -4.722], [-6.152, 3.552, -2.832], [3.076, 3.552, -2.832], [-3.076, 3.552, -2.832], [-1.538, 6.215, -2.832], [-1.538, 0.888, -2.832], [0.0, 3.552, -2.832], [1.538, 6.215, -2.832], [-4.614, 2.664, -2.209], [-3.076, 5.327, -2.209], [-1.538, 2.664, -2.209], [0.0, 5.327, -2.209], [0.0, 0.0, -2.209], [1.538, 2.664, -2.209], [3.076, 5.327, -2.209], [-4.614, 2.664, -0.315], [-3.076, 5.327, -0.315], [-1.538, 2.664, -0.315], [0.0, 5.327, -0.315], [0.0, 0.0, -0.315], [1.538, 2.664, -0.315], [3.076, 5.327, -0.315], [-6.152, 3.552, 0.315], [3.076, 3.552, 0.315], [-3.076, 3.552, 0.315], [-1.538, 6.215, 0.315], [-1.538, 0.888, 0.315], [0.0, 3.552, 0.315], [1.538, 6.215, 0.315], [-6.152, 3.552, 2.203], [3.076, 3.552, 2.203], [-3.076, 3.552, 2.203], [-1.538, 6.215, 2.203], [-1.538, 0.888, 2.203], [0.0, 3.552, 2.203], [1.538, 6.215, 2.203], [0.0, 1.776, 2.826], [1.538, 4.44, 2.826], [-4.614, 4.44, 2.826], [4.614, 4.44, 2.826], [-3.076, 1.776, 2.826], [-1.538, 4.44, 2.826], [0.0, 7.103, 2.826], [-0.0, 1.777, 4.722], [1.538, 4.439, 4.724], [-4.614, 4.439, 4.719], [4.613, 4.439, 4.724], [-3.078, 1.777, 4.724], [-1.536, 4.438, 4.724], [-0.004, 7.103, 4.722], [-6.151, 3.553, 5.346], [3.076, 3.547, 5.353], [-3.076, 3.556, 5.352], [-1.54, 6.212, 5.356], [-1.538, 0.888, 5.35], [0.004, 3.552, 5.36], [1.532, 6.216, 5.35], [-6.144, 3.551, 7.234], [-1.538, 0.888, 7.24], [1.531, 6.218, 7.24], [-3.074, 3.56, 7.242], [3.072, 3.544, 7.244], [-0.0, 3.55, 7.256], [-1.539, 6.212, 7.25], [3.066, 5.322, 7.832], [-1.542, 2.666, 7.853], [-4.61, 2.671, 7.852], [-7.674, 2.662, 7.856], [-0.007, 5.328, 7.891], [1.537, 2.651, 7.882], [-3.076, 5.334, 7.891], [3.07, 5.293, 9.72], [-1.572, 2.67, 9.754], [-4.583, 2.672, 9.746], [-7.688, 2.668, 9.746], [-0.008, 5.34, 9.802], [1.556, 2.668, 9.794], [-3.116, 5.318, 9.81], [-1.545, 0.87, 10.248], [1.543, 6.236, 10.324], [-0.006, 3.541, 10.358], [-3.072, 3.532, 10.433], [3.057, 3.58, 10.439], [-6.13, 3.516, 10.436], [-1.545, 6.254, 10.451], [-1.643, 0.825, 12.229], [-0.039, 3.467, 12.328], [1.949, 6.341, 12.27], [-5.35, 4.101, 12.334], [-2.192, 5.617, 12.365], [-0.812, 7.59, 12.435], [-2.649, 3.197, 12.658], [2.711, 3.883, 12.625], [4.633, 4.48, 14.426], [-4.585, 2.618, 14.425], [0.522, 1.02, 14.478], [-0.45, 6.107, 14.439], [-2.029, 1.791, 14.672], [2.065, 5.298, 14.648], [2.624, 2.624, 14.727], [0.035, 3.565, 14.805], [-2.57, 4.477, 14.751], [-1.741, 6.677, 16.744], [1.332, 3.099, 16.884], [-3.331, 2.229, 16.822], [-5.894, 3.096, 16.76], [3.382, 4.88, 16.822], [-1.27, 4.011, 16.885], [-0.741, 1.344, 16.846], [0.798, 5.766, 16.833], [-3.82, 4.884, 16.926], [4.374, 5.778, 19.036], [-0.237, 4.9, 19.06], [-4.87, 3.976, 19.042], [1.832, 6.658, 19.04], [-2.765, 5.798, 19.036], [0.294, 2.215, 19.059], [-0.742, 7.55, 19.04], [2.342, 4.003, 19.057], [-2.286, 3.105, 19.052], [-0.498, 6.227, 21.266], [2.589, 2.661, 21.246], [-2.029, 1.778, 21.258], [0.548, 0.886, 21.261], [2.082, 5.334, 21.259], [-2.533, 4.449, 21.244], [-4.585, 2.666, 21.262], [4.639, 4.444, 21.261], [0.027, 3.555, 21.255], [-1.778, 6.646, 23.478], [1.311, 3.1, 23.448], [-3.305, 2.211, 23.463], [-5.861, 3.127, 23.471], [3.362, 4.9, 23.458], [-1.256, 4.015, 23.452], [-0.743, 1.334, 23.455], [0.8, 5.779, 23.454], [-3.816, 4.895, 23.455], [4.39, 5.774, 25.662], [-0.234, 4.9, 25.645], [-4.824, 4.016, 25.694], [1.819, 6.671, 25.675], [-2.788, 5.746, 25.719], [0.288, 2.216, 25.64], [-0.743, 7.554, 25.65], [2.332, 3.994, 25.64], [-2.274, 3.124, 25.646]]}}, {"contact_face": "(0001)", "contact_strains_percent": [-1.7, -1.7], "area_angstrom2": 57.4, "formula": "C63Ge45Si63V24", "electron_barrier_eV": 1.84, "hole_barrier_eV": 1.3, "interface_energy_J_per_m2": 2.2, "rough_electron_barrier_at_the_opposite_face_eV": 1.41, "k_mesh": [4, 4, 1], "largest_force_eV_per_angstrom": 0.071, "relaxation_settled": true, "thickest_mixed_layer_angstrom": 0.0, "contact_atoms": 69, "contact_atoms_over_3.6_angstrom_from_the_semiconductors": 54, "structure_from_the_learned_potential": {"lattice_angstrom": [[-7.689, -2.664, 0.0], [-1.538, -7.991, 0.0], [2.265, -1.843, 40.439]], "species": ["V", "Ge", "Ge", "Ge", "Ge", "V", "V", "Ge", "Ge", "V", "V", "V", "Ge", "Ge", "Ge", "Ge", "Ge", "Si", "Si", "Si", "Si", "Si", "Si", "Si", "C", "C", "C", "C", "C", "C", "C", "Si", "Si", "Si", "Si", "Si", "Si", "Si", "C", "C", "C", "C", "C", "C", "C", "Si", "Si", "Si", "Si", "Si", "Si", "Si", "C", "C", "C", "C", "C", "C", "C", "Si", "Si", "Si", "Si", "Si", "Si", "Si", "C", "C", "C", "C", "C", "C", "C", "Si", "Si", "Si", "Si", "Si", "Si", "Si", "C", "C", "C", "C", "C", "C", "C", "Si", "Si", "Si", "Si", "Si", "Si", "Si", "C", "C", "C", "C", "C", "C", "C", "Si", "Si", "Si", "Si", "Si", "Si", "Si", "C", "C", "C", "C", "C", "C", "C", "Si", "Si", "Si", "Si", "Si", "Si", "Si", "C", "C", "C", "C", "C", "C", "C", "Si", "Si", "Si", "Si", "Si", "Si", "Si", "C", "C", "C", "C", "C", "C", "C", "V", "Ge", "Ge", "Ge", "Ge", "V", "V", "Ge", "Ge", "V", "Ge", "V", "Ge", "Ge", "V", "Ge", "Ge", "Ge", "Ge", "Ge", "Ge", "Ge", "V", "V", "V", "Ge", "Ge", "Ge", "Ge", "Ge", "Ge", "V", "V", "V", "Ge", "Ge", "Ge", "Ge", "Ge", "Ge", "V", "V", "V", "Ge", "Ge", "Ge", "Ge", "Ge", "Ge", "V", "V", "V"], "cartesian_positions_angstrom": [[-0.248, -0.245, -15.091], [-2.799, -1.181, -15.036], [-3.815, -6.432, -15.034], [-5.362, -1.978, -15.003], [-5.928, -4.683, -14.96], [-6.371, -7.348, -14.898], [-3.343, -3.811, -14.9], [-1.276, -5.674, -14.785], [-0.75, -2.812, -14.707], [-4.339, -7.768, -13.04], [-5.37, -3.31, -12.953], [-1.07, -4.31, -12.692], [-3.542, -5.3, -12.722], [-6.276, -5.83, -12.687], [-2.866, -2.371, -12.701], [-6.771, -8.697, -12.684], [-1.734, -7.83, -12.689], [-4.61, -7.978, -10.496], [-4.641, -2.69, -10.473], [-1.556, -2.666, -10.448], [-7.639, -7.994, -10.381], [-3.088, -5.339, -10.346], [-6.151, -5.332, -10.329], [-1.536, -7.959, -10.33], [-1.526, -4.441, -9.83], [-3.095, -1.779, -9.814], [-7.709, -4.433, -9.803], [-4.618, -4.443, -9.742], [-7.681, -9.762, -9.751], [-6.13, -7.102, -9.734], [-3.078, -7.099, -9.735], [-3.08, -1.774, -7.911], [-7.7, -4.436, -7.878], [-1.53, -4.436, -7.885], [-7.682, -9.763, -7.865], [-4.612, -4.438, -7.856], [-6.14, -7.102, -7.859], [-3.081, -7.099, -7.859], [-3.068, -3.547, -7.268], [-7.689, -6.212, -7.261], [-1.546, -0.889, -7.26], [-1.535, -6.207, -7.256], [-6.158, -3.551, -7.254], [-6.144, -8.881, -7.251], [-4.613, -6.211, -7.234], [-3.072, -3.547, -5.361], [-1.54, -0.889, -5.358], [-1.537, -6.21, -5.355], [-7.691, -6.213, -5.355], [-6.154, -3.55, -5.353], [-6.148, -8.88, -5.354], [-4.613, -6.212, -5.345], [-1.538, -4.436, -4.724], [-7.691, -4.439, -4.724], [-7.69, -9.764, -4.724], [-6.153, -7.102, -4.723], [-4.612, -4.434, -4.724], [-3.075, -1.776, -4.723], [-3.074, -7.103, -4.724], [-1.538, -4.44, -2.832], [-7.69, -4.44, -2.832], [-7.69, -9.767, -2.832], [-6.152, -7.103, -2.832], [-4.614, -4.44, -2.832], [-3.076, -1.776, -2.832], [-3.076, -7.103, -2.832], [-7.69, -7.991, -2.209], [-6.152, -5.327, -2.209], [-4.614, -2.664, -2.209], [-4.614, -7.991, -2.209], [-3.076, -5.327, -2.209], [-1.538, -2.664, -2.209], [0.0, 0.0, -2.209], [-7.69, -7.991, -0.315], [-6.152, -5.327, -0.315], [-4.614, -2.664, -0.315], [-4.614, -7.991, -0.315], [-3.076, -5.327, -0.315], [-1.538, -2.664, -0.315], [0.0, 0.0, -0.315], [-1.538, -4.44, 0.315], [-7.69, -4.44, 0.315], [-7.69, -9.767, 0.315], [-6.152, -7.103, 0.315], [-4.614, -4.44, 0.315], [-3.076, -1.776, 0.315], [-3.076, -7.103, 0.315], [-1.538, -4.44, 2.203], [-7.69, -4.44, 2.203], [-7.69, -9.767, 2.203], [-6.152, -7.103, 2.203], [-4.614, -4.44, 2.203], [-3.076, -1.776, 2.203], [-3.076, -7.103, 2.203], [-3.076, -3.552, 2.826], [-1.538, -0.888, 2.826], [-1.538, -6.215, 2.826], [-7.69, -6.215, 2.826], [-6.152, -3.552, 2.826], [-6.152, -8.879, 2.826], [-4.614, -6.215, 2.826], [-3.073, -3.554, 4.718], [-1.537, -0.89, 4.721], [-1.538, -6.217, 4.723], [-7.687, -6.214, 4.726], [-6.152, -3.549, 4.722], [-6.155, -8.878, 4.724], [-4.615, -6.22, 4.726], [-1.536, -4.442, 5.349], [-7.686, -4.435, 5.358], [-7.692, -9.767, 5.361], [-6.154, -7.106, 5.367], [-4.615, -4.439, 5.343], [-3.078, -1.778, 5.343], [-3.074, -7.109, 5.356], [-4.618, -4.437, 7.225], [-3.073, -1.78, 7.226], [-1.538, -4.445, 7.236], [-3.075, -7.113, 7.248], [-7.682, -4.433, 7.251], [-7.695, -9.761, 7.258], [-6.16, -7.112, 7.268], [-3.088, -5.328, 7.834], [-1.536, -2.666, 7.833], [-4.607, -2.664, 7.852], [-6.139, -5.324, 7.87], [-4.609, -8.009, 7.871], [-9.225, -10.649, 7.907], [-7.71, -7.995, 7.898], [-3.087, -5.328, 9.717], [-1.531, -2.68, 9.721], [-4.604, -2.662, 9.745], [-6.111, -5.33, 9.77], [-4.616, -8.042, 9.771], [-9.205, -10.638, 9.832], [-7.76, -7.98, 9.835], [-6.178, -7.128, 10.296], [-7.675, -4.46, 10.324], [-3.085, -7.089, 10.372], [-1.616, -4.41, 10.39], [-7.652, -9.761, 10.434], [-4.589, -4.428, 10.43], [-3.042, -1.826, 10.422], [-2.977, -3.689, 11.916], [-7.994, -4.516, 12.26], [-5.924, -7.228, 12.27], [-3.473, -6.56, 12.312], [-5.412, -2.115, 12.355], [-2.793, -1.261, 12.521], [-5.302, -4.712, 12.58], [-8.526, -6.999, 14.089], [-8.97, -9.658, 14.366], [-6.45, -8.71, 14.508], [-2.827, -2.701, 14.443], [-3.363, -5.199, 14.542], [-3.839, -7.899, 14.554], [-5.954, -6.092, 14.584], [-7.948, -4.298, 14.642], [-5.434, -3.384, 14.634], [-2.286, -6.105, 16.665], [-3.863, -1.644, 16.672], [-6.958, -5.222, 16.753], [-7.52, -7.823, 16.624], [-1.31, -0.755, 16.743], [-4.368, -4.334, 16.74], [-6.434, -2.532, 16.757], [-1.827, -3.419, 16.717], [-4.887, -6.979, 16.722], [-3.093, -3.858, 18.912], [-6.202, -7.435, 18.865], [-7.715, -2.979, 18.917], [-5.135, -2.083, 18.89], [-8.24, -5.659, 18.927], [-3.598, -6.528, 18.885], [-8.74, -8.306, 18.914], [-2.592, -1.202, 18.914], [-5.665, -4.756, 18.914], [-8.999, -9.641, 21.103], [-2.863, -2.519, 21.113], [-5.92, -6.105, 21.075], [-8.46, -6.998, 21.126], [-3.87, -7.847, 21.09], [-5.402, -3.416, 21.086], [-3.353, -5.199, 21.09], [-6.432, -8.748, 21.1], [-7.975, -4.307, 21.092], [-2.32, -6.083, 23.299], [-3.908, -1.638, 23.364], [-6.957, -5.21, 23.246], [-7.414, -7.871, 23.388], [-1.336, -0.763, 23.278], [-4.364, -4.305, 23.261], [-6.427, -2.531, 23.273], [-1.826, -3.423, 23.249], [-4.904, -6.977, 23.291]]}, "structure_relaxed_in_r2scan": {"lattice_angstrom": [[-7.689, -2.664, 0.0], [-1.538, -7.991, 0.0], [2.252, -1.81, 40.544]], "species": ["V", "Ge", "Ge", "Ge", "Ge", "V", "V", "Ge", "Ge", "V", "V", "V", "Ge", "Ge", "Ge", "Ge", "Ge", "Si", "Si", "Si", "Si", "Si", "Si", "Si", "C", "C", "C", "C", "C", "C", "C", "Si", "Si", "Si", "Si", "Si", "Si", "Si", "C", "C", "C", "C", "C", "C", "C", "Si", "Si", "Si", "Si", "Si", "Si", "Si", "C", "C", "C", "C", "C", "C", "C", "Si", "Si", "Si", "Si", "Si", "Si", "Si", "C", "C", "C", "C", "C", "C", "C", "Si", "Si", "Si", "Si", "Si", "Si", "Si", "C", "C", "C", "C", "C", "C", "C", "Si", "Si", "Si", "Si", "Si", "Si", "Si", "C", "C", "C", "C", "C", "C", "C", "Si", "Si", "Si", "Si", "Si", "Si", "Si", "C", "C", "C", "C", "C", "C", "C", "Si", "Si", "Si", "Si", "Si", "Si", "Si", "C", "C", "C", "C", "C", "C", "C", "Si", "Si", "Si", "Si", "Si", "Si", "Si", "C", "C", "C", "C", "C", "C", "C", "V", "Ge", "Ge", "Ge", "Ge", "V", "V", "Ge", "Ge", "V", "Ge", "V", "Ge", "Ge", "V", "Ge", "Ge", "Ge", "Ge", "Ge", "Ge", "Ge", "V", "V", "V", "Ge", "Ge", "Ge", "Ge", "Ge", "Ge", "V", "V", "V", "Ge", "Ge", "Ge", "Ge", "Ge", "Ge", "V", "V", "V", "Ge", "Ge", "Ge", "Ge", "Ge", "Ge", "V", "V", "V"], "cartesian_positions_angstrom": [[-0.234, -0.273, -15.149], [-2.778, -1.212, -15.08], [-3.794, -6.461, -15.067], [-5.346, -2.007, -15.037], [-5.893, -4.698, -14.988], [-6.318, -7.384, -14.891], [-3.336, -3.842, -14.931], [-1.252, -5.697, -14.8], [-0.729, -2.838, -14.773], [-4.384, -7.8, -13.09], [-5.348, -3.321, -12.962], [-1.036, -4.286, -12.741], [-3.485, -5.361, -12.736], [-6.345, -5.796, -12.705], [-2.848, -2.413, -12.763], [-6.805, -8.728, -12.698], [-1.772, -7.901, -12.74], [-4.613, -7.967, -10.522], [-4.642, -2.692, -10.478], [-1.548, -2.673, -10.44], [-7.653, -7.971, -10.381], [-3.084, -5.327, -10.328], [-6.157, -5.321, -10.33], [-1.539, -7.956, -10.351], [-1.536, -4.437, -9.78], [-3.092, -1.772, -9.817], [-7.708, -4.426, -9.797], [-4.618, -4.445, -9.733], [-7.686, -9.75, -9.756], [-6.139, -7.093, -9.734], [-3.08, -7.091, -9.745], [-3.084, -1.77, -7.914], [-7.704, -4.433, -7.877], [-1.533, -4.435, -7.86], [-7.686, -9.757, -7.869], [-4.616, -4.438, -7.849], [-6.142, -7.101, -7.861], [-3.083, -7.094, -7.862], [-3.073, -3.542, -7.257], [-7.689, -6.208, -7.252], [-1.548, -0.885, -7.26], [-1.538, -6.209, -7.245], [-6.16, -3.546, -7.254], [-6.148, -8.878, -7.25], [-4.615, -6.21, -7.228], [-3.075, -3.546, -5.355], [-1.542, -0.887, -5.358], [-1.537, -6.212, -5.349], [-7.69, -6.212, -5.351], [-6.156, -3.549, -5.353], [-6.149, -8.88, -5.354], [-4.613, -6.213, -5.343], [-1.539, -4.436, -4.723], [-7.692, -4.437, -4.724], [-7.689, -9.765, -4.723], [-6.153, -7.103, -4.722], [-4.615, -4.435, -4.724], [-3.075, -1.774, -4.723], [-3.075, -7.104, -4.722], [-1.538, -4.44, -2.832], [-7.69, -4.44, -2.832], [-7.69, -9.767, -2.832], [-6.152, -7.103, -2.832], [-4.614, -4.44, -2.832], [-3.076, -1.776, -2.832], [-3.076, -7.103, -2.832], [-7.69, -7.991, -2.209], [-6.152, -5.327, -2.209], [-4.614, -2.664, -2.209], [-4.614, -7.991, -2.209], [-3.076, -5.327, -2.209], [-1.538, -2.664, -2.209], [0.0, 0.0, -2.209], [-7.69, -7.991, -0.315], [-6.152, -5.327, -0.315], [-4.614, -2.664, -0.315], [-4.614, -7.991, -0.315], [-3.076, -5.327, -0.315], [-1.538, -2.664, -0.315], [0.0, 0.0, -0.315], [-1.538, -4.44, 0.315], [-7.69, -4.44, 0.315], [-7.69, -9.767, 0.315], [-6.152, -7.103, 0.315], [-4.614, -4.44, 0.315], [-3.076, -1.776, 0.315], [-3.076, -7.103, 0.315], [-1.538, -4.44, 2.203], [-7.69, -4.44, 2.203], [-7.69, -9.767, 2.203], [-6.152, -7.103, 2.203], [-4.614, -4.44, 2.203], [-3.076, -1.776, 2.203], [-3.076, -7.103, 2.203], [-3.076, -3.552, 2.826], [-1.538, -0.888, 2.826], [-1.538, -6.215, 2.826], [-7.69, -6.215, 2.826], [-6.152, -3.552, 2.826], [-6.152, -8.879, 2.826], [-4.614, -6.215, 2.826], [-3.077, -3.557, 4.717], [-1.538, -0.893, 4.72], [-1.541, -6.22, 4.72], [-7.69, -6.218, 4.725], [-6.155, -3.552, 4.72], [-6.157, -8.881, 4.723], [-4.618, -6.223, 4.725], [-1.539, -4.446, 5.342], [-7.688, -4.439, 5.357], [-7.696, -9.768, 5.356], [-6.157, -7.11, 5.364], [-4.618, -4.443, 5.34], [-3.079, -1.78, 5.34], [-3.077, -7.113, 5.353], [-4.623, -4.445, 7.222], [-3.078, -1.785, 7.223], [-1.541, -4.451, 7.229], [-3.079, -7.117, 7.245], [-7.686, -4.439, 7.251], [-7.701, -9.765, 7.252], [-6.164, -7.116, 7.265], [-3.09, -5.333, 7.827], [-1.543, -2.674, 7.828], [-4.617, -2.669, 7.841], [-6.145, -5.33, 7.868], [-4.613, -8.012, 7.867], [-9.228, -10.654, 7.902], [-7.714, -8.0, 7.892], [-3.09, -5.332, 9.71], [-1.543, -2.683, 9.713], [-4.624, -2.67, 9.725], [-6.122, -5.33, 9.771], [-4.635, -8.046, 9.765], [-9.212, -10.643, 9.827], [-7.763, -7.986, 9.827], [-6.188, -7.13, 10.3], [-7.69, -4.464, 10.316], [-3.093, -7.098, 10.369], [-1.619, -4.419, 10.396], [-7.66, -9.77, 10.436], [-4.597, -4.431, 10.412], [-3.068, -1.827, 10.402], [-2.996, -3.649, 11.888], [-7.933, -4.577, 12.252], [-5.92, -7.215, 12.258], [-3.479, -6.586, 12.283], [-5.396, -2.103, 12.337], [-2.745, -1.26, 12.504], [-5.2, -4.685, 12.639], [-8.486, -6.974, 14.172], [-8.96, -9.63, 14.341], [-6.42, -8.688, 14.477], [-2.807, -2.684, 14.43], [-3.371, -5.199, 14.47], [-3.827, -7.886, 14.538], [-5.934, -6.082, 14.595], [-7.929, -4.289, 14.635], [-5.443, -3.327, 14.653], [-2.287, -6.09, 16.663], [-3.856, -1.623, 16.682], [-6.94, -5.2, 16.775], [-7.507, -7.826, 16.65], [-1.303, -0.742, 16.758], [-4.353, -4.323, 16.753], [-6.445, -2.523, 16.78], [-1.814, -3.398, 16.712], [-4.87, -6.966, 16.742], [-3.091, -3.842, 18.937], [-6.199, -7.419, 18.897], [-7.717, -2.961, 18.947], [-5.123, -2.08, 18.917], [-8.228, -5.65, 18.948], [-3.581, -6.515, 18.915], [-8.731, -8.298, 18.947], [-2.59, -1.193, 18.941], [-5.65, -4.743, 18.949], [-8.998, -9.632, 21.147], [-2.86, -2.512, 21.152], [-5.918, -6.098, 21.118], [-8.457, -6.98, 21.155], [-3.867, -7.838, 21.131], [-5.397, -3.402, 21.124], [-3.346, -5.192, 21.131], [-6.431, -8.741, 21.136], [-7.975, -4.298, 21.134], [-2.328, -6.073, 23.355], [-3.896, -1.627, 23.423], [-6.958, -5.2, 23.298], [-7.414, -7.868, 23.427], [-1.321, -0.759, 23.338], [-4.358, -4.294, 23.312], [-6.414, -2.528, 23.333], [-1.819, -3.42, 23.296], [-4.898, -6.96, 23.356]]}}, {"contact_face": "(0001)", "contact_strains_percent": [-3.4, -3.4], "area_angstrom2": 73.7, "formula": "C81Ge45Si81V25", "electron_barrier_eV": 2.16, "hole_barrier_eV": 0.98, "interface_energy_J_per_m2": 1.99, "rough_electron_barrier_at_the_opposite_face_eV": 1.16, "k_mesh": [4, 4, 1], "largest_force_eV_per_angstrom": 0.083, "relaxation_settled": true, "thickest_mixed_layer_angstrom": 0.0, "contact_atoms": 70, "contact_atoms_over_3.6_angstrom_from_the_semiconductors": 48, "structure_from_the_learned_potential": {"lattice_angstrom": [[9.227, 0.0, 0.0], [4.614, 7.991, 0.0], [-0.526, 1.731, 36.424]], "species": ["V", "Ge", "V", "Ge", "Ge", "Ge", "Ge", "V", "V", "Ge", "Ge", "Ge", "V", "V", "V", "Ge", "Ge", "Ge", "Ge", "Ge", "Ge", "Ge", "V", "V", "Si", "Si", "Si", "Si", "Si", "Si", "Si", "Si", "Si", "C", "C", "C", "C", "C", "C", "C", "C", "C", "Si", "Si", "Si", "Si", "Si", "Si", "Si", "Si", "Si", "C", "C", "C", "C", "C", "C", "C", "C", "C", "Si", "Si", "Si", "Si", "Si", "Si", "Si", "Si", "Si", "C", "C", "C", "C", "C", "C", "C", "C", "C", "Si", "Si", "Si", "Si", "Si", "Si", "Si", "Si", "Si", "C", "C", "C", "C", "C", "C", "C", "C", "C", "Si", "Si", "Si", "Si", "Si", "Si", "Si", "Si", "Si", "C", "C", "C", "C", "C", "C", "C", "C", "C", "Si", "Si", "Si", "Si", "Si", "Si", "Si", "Si", "Si", "C", "C", "C", "C", "C", "C", "C", "C", "C", "Si", "Si", "Si", "Si", "Si", "Si", "Si", "Si", "Si", "C", "C", "C", "C", "C", "C", "C", "C", "C", "Si", "Si", "Si", "Si", "Si", "Si", "Si", "Si", "Si", "C", "C", "C", "C", "C", "C", "C", "C", "C", "Si", "Si", "Si", "Si", "Si", "Si", "Si", "Si", "Si", "C", "C", "C", "C", "C", "C", "C", "C", "C", "Ge", "Ge", "Ge", "Ge", "Ge", "Ge", "Ge", "V", "V", "V", "V", "Ge", "V", "Ge", "Ge", "Ge", "V", "V", "V", "Ge", "Ge", "Ge", "Ge", "Ge", "Ge", "Ge", "Ge", "Ge", "Ge", "Ge", "V", "V", "V", "V", "Ge", "Ge", "Ge", "Ge", "Ge", "Ge", "Ge", "Ge", "V", "V", "V", "V"], "cartesian_positions_angstrom": [[6.412, 5.498, -15.093], [8.766, 6.86, -15.091], [8.772, 1.538, -15.059], [4.114, 6.817, -15.074], [6.408, 2.85, -15.067], [1.847, 0.208, -15.084], [8.782, 4.201, -15.059], [4.127, 1.526, -14.959], [11.046, 5.511, -14.96], [4.116, 4.191, -14.92], [1.837, 2.84, -14.91], [6.577, 0.273, -14.877], [5.237, 7.55, -13.039], [7.595, 3.472, -13.025], [9.917, 7.526, -12.964], [7.567, 6.176, -12.954], [12.2, 6.291, -12.734], [5.379, 2.13, -12.726], [9.793, 2.131, -12.727], [5.362, 4.909, -12.699], [2.945, 0.789, -12.671], [9.829, 4.862, -12.666], [2.972, 3.523, -12.617], [7.62, 0.862, -12.235], [4.678, 7.95, -10.478], [7.685, 2.743, -10.469], [10.684, 7.948, -10.432], [10.737, 2.651, -10.383], [6.132, 5.311, -10.383], [12.294, 5.355, -10.366], [4.633, 2.646, -10.361], [3.104, 0.054, -10.352], [9.282, 5.326, -10.344], [7.687, 0.888, -9.913], [3.07, 3.55, -9.834], [7.7, 6.224, -9.842], [4.616, 6.211, -9.744], [1.539, 0.889, -9.745], [6.148, 3.555, -9.734], [9.227, 3.555, -9.738], [4.619, 0.899, -9.693], [10.776, 6.219, -9.697], [7.688, 0.891, -7.952], [7.691, 6.22, -7.888], [3.072, 3.554, -7.88], [4.614, 6.217, -7.864], [1.537, 0.89, -7.865], [6.151, 3.555, -7.858], [9.227, 3.554, -7.86], [4.616, 0.894, -7.834], [10.769, 6.219, -7.836], [9.213, 1.77, -7.273], [12.308, 7.124, -7.263], [6.169, 1.774, -7.26], [4.605, 4.439, -7.253], [6.157, 7.103, -7.257], [7.689, 4.45, -7.255], [3.071, 1.787, -7.247], [10.769, 4.436, -7.246], [9.221, 7.102, -7.242], [6.161, 1.775, -5.356], [7.69, 4.445, -5.353], [9.224, 7.102, -5.346], [9.22, 1.773, -5.363], [10.769, 4.437, -5.348], [12.306, 7.115, -5.358], [3.074, 1.782, -5.348], [4.61, 4.44, -5.351], [6.155, 7.103, -5.354], [7.691, 0.89, -4.72], [9.226, 3.55, -4.728], [10.768, 6.217, -4.727], [1.535, 0.89, -4.728], [3.077, 3.553, -4.717], [4.613, 6.218, -4.728], [4.615, 0.891, -4.727], [6.152, 3.552, -4.728], [7.688, 6.216, -4.718], [7.69, 0.888, -2.832], [9.227, 3.552, -2.832], [10.765, 6.215, -2.832], [1.538, 0.888, -2.832], [3.076, 3.552, -2.832], [4.614, 6.215, -2.832], [4.614, 0.888, -2.832], [6.152, 3.552, -2.832], [7.69, 6.215, -2.832], [0.0, 0.0, -2.209], [1.538, 2.664, -2.209], [3.076, 5.327, -2.209], [3.076, 0.0, -2.209], [4.614, 2.664, -2.209], [6.152, 5.327, -2.209], [6.152, 0.0, -2.209], [7.69, 2.664, -2.209], [9.227, 5.327, -2.209], [0.0, 0.0, -0.315], [1.538, 2.664, -0.315], [3.076, 5.327, -0.315], [3.076, 0.0, -0.315], [4.614, 2.664, -0.315], [6.152, 5.327, -0.315], [6.152, 0.0, -0.315], [7.69, 2.664, -0.315], [9.227, 5.327, -0.315], [7.69, 0.888, 0.315], [9.227, 3.552, 0.315], [10.765, 6.215, 0.315], [1.538, 0.888, 0.315], [3.076, 3.552, 0.315], [4.614, 6.215, 0.315], [4.614, 0.888, 0.315], [6.152, 3.552, 0.315], [7.69, 6.215, 0.315], [7.69, 0.888, 2.203], [9.227, 3.552, 2.203], [10.765, 6.215, 2.203], [1.538, 0.888, 2.203], [3.076, 3.552, 2.203], [4.614, 6.215, 2.203], [4.614, 0.888, 2.203], [6.152, 3.552, 2.203], [7.69, 6.215, 2.203], [6.152, 1.776, 2.826], [7.69, 4.44, 2.826], [9.227, 7.103, 2.826], [9.227, 1.776, 2.826], [10.765, 4.44, 2.826], [12.303, 7.103, 2.826], [3.076, 1.776, 2.826], [4.614, 4.44, 2.826], [6.152, 7.103, 2.826], [6.154, 1.774, 4.724], [7.692, 4.439, 4.723], [9.228, 7.1, 4.723], [9.227, 1.776, 4.728], [10.764, 4.44, 4.724], [12.302, 7.101, 4.728], [3.072, 1.774, 4.727], [4.613, 4.442, 4.726], [6.151, 7.103, 4.73], [7.694, 0.883, 5.355], [9.23, 3.555, 5.358], [10.762, 6.211, 5.359], [1.532, 0.887, 5.36], [3.07, 3.554, 5.349], [4.611, 6.219, 5.36], [4.614, 0.883, 5.342], [6.154, 3.552, 5.342], [7.693, 6.212, 5.354], [4.613, 0.875, 7.234], [6.159, 3.554, 7.233], [3.065, 3.554, 7.243], [7.692, 6.211, 7.254], [7.702, 0.876, 7.256], [10.763, 6.208, 7.262], [9.229, 3.552, 7.261], [4.61, 6.225, 7.264], [1.526, 0.881, 7.264], [4.61, 2.662, 7.802], [7.698, 2.654, 7.845], [10.774, 7.983, 7.851], [6.149, 5.335, 7.846], [7.68, 7.985, 7.85], [10.76, 2.657, 7.878], [12.302, 5.33, 7.878], [9.226, 5.324, 7.92], [0.001, -0.003, 7.928], [4.616, 2.659, 9.673], [7.689, 2.626, 9.75], [6.18, 0.011, 9.758], [6.126, 5.339, 9.752], [3.052, 0.01, 9.757], [3.102, 5.343, 9.798], [1.534, 2.628, 9.798], [9.221, 5.327, 9.864], [9.226, -0.004, 9.892], [6.158, 3.551, 10.222], [4.616, 0.878, 10.237], [3.076, 3.546, 10.302], [7.666, 6.224, 10.383], [9.213, 3.526, 10.407], [10.775, 6.23, 10.414], [7.653, 0.905, 10.464], [1.578, 0.894, 10.489], [4.624, 6.172, 10.488], [6.11, 3.461, 12.202], [4.7, 0.988, 12.222], [3.196, 3.503, 12.276], [7.156, 6.535, 12.336], [9.176, 3.164, 12.388], [11.061, 6.409, 12.403], [0.101, -0.016, 12.733], [7.172, 1.208, 12.693], [2.251, 1.19, 12.708], [4.718, 5.487, 12.711], [10.659, 4.466, 14.063], [8.453, 5.786, 14.478], [5.917, 7.229, 14.822], [3.641, 0.521, 14.706], [5.85, 1.972, 14.737], [5.975, 4.601, 14.717], [10.541, 7.28, 14.848], [3.568, 3.267, 14.855], [8.206, 3.247, 14.839], [3.454, 5.875, 14.829], [1.255, 2.009, 14.838], [8.214, 0.593, 14.866], [7.067, 2.592, 16.979], [9.345, 6.556, 16.921], [2.462, 2.594, 17.001], [4.745, 6.57, 16.978], [11.664, 7.907, 17.03], [9.49, 3.987, 16.798], [7.1, 7.902, 16.941], [4.789, 3.928, 16.987], [4.759, 1.261, 17.004], [7.077, 5.252, 16.969], [9.374, 1.242, 17.023], [11.691, 5.254, 17.065], [9.398, 7.895, 19.169], [7.085, 3.93, 19.168], [4.758, 7.915, 19.177], [2.464, 3.912, 19.233], [9.388, 2.635, 19.138], [11.691, 6.577, 19.248], [4.792, 2.584, 19.242], [7.086, 6.583, 19.159], [7.064, 1.274, 19.192], [9.4, 5.252, 19.187], [2.468, 1.25, 19.165], [4.754, 5.256, 19.196]]}, "structure_relaxed_in_r2scan": {"lattice_angstrom": [[9.227, 0.0, 0.0], [4.614, 7.991, 0.0], [-0.535, 1.76, 36.444]], "species": ["V", "Ge", "V", "Ge", "Ge", "Ge", "Ge", "V", "V", "Ge", "Ge", "Ge", "V", "V", "V", "Ge", "Ge", "Ge", "Ge", "Ge", "Ge", "Ge", "V", "V", "Si", "Si", "Si", "Si", "Si", "Si", "Si", "Si", "Si", "C", "C", "C", "C", "C", "C", "C", "C", "C", "Si", "Si", "Si", "Si", "Si", "Si", "Si", "Si", "Si", "C", "C", "C", "C", "C", "C", "C", "C", "C", "Si", "Si", "Si", "Si", "Si", "Si", "Si", "Si", "Si", "C", "C", "C", "C", "C", "C", "C", "C", "C", "Si", "Si", "Si", "Si", "Si", "Si", "Si", "Si", "Si", "C", "C", "C", "C", "C", "C", "C", "C", "C", "Si", "Si", "Si", "Si", "Si", "Si", "Si", "Si", "Si", "C", "C", "C", "C", "C", "C", "C", "C", "C", "Si", "Si", "Si", "Si", "Si", "Si", "Si", "Si", "Si", "C", "C", "C", "C", "C", "C", "C", "C", "C", "Si", "Si", "Si", "Si", "Si", "Si", "Si", "Si", "Si", "C", "C", "C", "C", "C", "C", "C", "C", "C", "Si", "Si", "Si", "Si", "Si", "Si", "Si", "Si", "Si", "C", "C", "C", "C", "C", "C", "C", "C", "C", "Si", "Si", "Si", "Si", "Si", "Si", "Si", "Si", "Si", "C", "C", "C", "C", "C", "C", "C", "C", "C", "Ge", "Ge", "Ge", "Ge", "Ge", "Ge", "Ge", "V", "V", "V", "V", "Ge", "V", "Ge", "Ge", "Ge", "V", "V", "V", "Ge", "Ge", "Ge", "Ge", "Ge", "Ge", "Ge", "Ge", "Ge", "Ge", "Ge", "V", "V", "V", "V", "Ge", "Ge", "Ge", "Ge", "Ge", "Ge", "Ge", "Ge", "V", "V", "V", "V"], "cartesian_positions_angstrom": [[6.429, 5.494, -15.135], [8.773, 6.851, -15.102], [8.776, 1.538, -15.01], [4.111, 6.809, -15.096], [6.394, 2.853, -15.104], [1.861, 0.188, -15.096], [8.792, 4.201, -15.095], [4.133, 1.494, -14.946], [11.037, 5.527, -14.933], [4.128, 4.192, -14.943], [1.84, 2.831, -14.893], [6.576, 0.264, -14.933], [5.192, 7.582, -13.067], [7.616, 3.411, -13.083], [9.999, 7.553, -13.0], [7.554, 6.178, -12.969], [12.221, 6.288, -12.721], [5.416, 2.127, -12.733], [9.796, 2.121, -12.677], [5.405, 4.908, -12.745], [2.966, 0.811, -12.66], [9.832, 4.858, -12.652], [2.997, 3.525, -12.663], [7.622, 0.848, -12.185], [4.695, 7.942, -10.478], [7.683, 2.758, -10.474], [10.658, 7.93, -10.434], [10.723, 2.644, -10.363], [6.134, 5.319, -10.408], [12.286, 5.356, -10.372], [4.628, 2.64, -10.375], [3.1, 0.075, -10.366], [9.299, 5.317, -10.36], [7.684, 0.884, -9.923], [3.066, 3.548, -9.826], [7.707, 6.23, -9.859], [4.615, 6.2, -9.749], [1.54, 0.889, -9.728], [6.136, 3.563, -9.748], [9.225, 3.556, -9.724], [4.615, 0.904, -9.686], [10.778, 6.211, -9.681], [7.688, 0.888, -7.946], [7.694, 6.22, -7.898], [3.07, 3.55, -7.872], [4.611, 6.213, -7.869], [1.533, 0.89, -7.858], [6.146, 3.552, -7.869], [9.224, 3.548, -7.856], [4.617, 0.894, -7.834], [10.771, 6.217, -7.831], [9.212, 1.768, -7.262], [12.31, 7.12, -7.259], [6.169, 1.775, -7.26], [4.605, 4.436, -7.251], [6.156, 7.099, -7.259], [7.686, 4.448, -7.26], [3.071, 1.783, -7.24], [10.767, 4.434, -7.239], [9.223, 7.102, -7.239], [6.162, 1.775, -5.357], [7.688, 4.445, -5.356], [9.223, 7.101, -5.347], [9.218, 1.771, -5.358], [10.768, 4.436, -5.345], [12.308, 7.114, -5.357], [3.074, 1.781, -5.346], [4.609, 4.437, -5.352], [6.154, 7.101, -5.356], [7.689, 0.888, -4.719], [9.225, 3.55, -4.729], [10.768, 6.217, -4.728], [1.535, 0.888, -4.729], [3.075, 3.552, -4.717], [4.614, 6.215, -4.729], [4.616, 0.89, -4.728], [6.152, 3.552, -4.729], [7.688, 6.215, -4.721], [7.69, 0.888, -2.832], [9.227, 3.552, -2.832], [10.765, 6.215, -2.832], [1.538, 0.888, -2.832], [3.076, 3.552, -2.832], [4.614, 6.215, -2.832], [4.614, 0.888, -2.832], [6.152, 3.552, -2.832], [7.69, 6.215, -2.832], [0.0, 0.0, -2.209], [1.538, 2.664, -2.209], [3.076, 5.327, -2.209], [3.076, 0.0, -2.209], [4.614, 2.664, -2.209], [6.152, 5.327, -2.209], [6.152, 0.0, -2.209], [7.69, 2.664, -2.209], [9.227, 5.327, -2.209], [0.0, 0.0, -0.315], [1.538, 2.664, -0.315], [3.076, 5.327, -0.315], [3.076, 0.0, -0.315], [4.614, 2.664, -0.315], [6.152, 5.327, -0.315], [6.152, 0.0, -0.315], [7.69, 2.664, -0.315], [9.227, 5.327, -0.315], [7.69, 0.888, 0.315], [9.227, 3.552, 0.315], [10.765, 6.215, 0.315], [1.538, 0.888, 0.315], [3.076, 3.552, 0.315], [4.614, 6.215, 0.315], [4.614, 0.888, 0.315], [6.152, 3.552, 0.315], [7.69, 6.215, 0.315], [7.69, 0.888, 2.203], [9.227, 3.552, 2.203], [10.765, 6.215, 2.203], [1.538, 0.888, 2.203], [3.076, 3.552, 2.203], [4.614, 6.215, 2.203], [4.614, 0.888, 2.203], [6.152, 3.552, 2.203], [7.69, 6.215, 2.203], [6.152, 1.776, 2.826], [7.69, 4.44, 2.826], [9.227, 7.103, 2.826], [9.227, 1.776, 2.826], [10.765, 4.44, 2.826], [12.303, 7.103, 2.826], [3.076, 1.776, 2.826], [4.614, 4.44, 2.826], [6.152, 7.103, 2.826], [6.155, 1.772, 4.725], [7.693, 4.439, 4.724], [9.23, 7.098, 4.723], [9.229, 1.775, 4.727], [10.764, 4.438, 4.723], [12.302, 7.1, 4.726], [3.074, 1.773, 4.728], [4.614, 4.44, 4.727], [6.154, 7.1, 4.729], [7.695, 0.882, 5.352], [9.231, 3.553, 5.355], [10.764, 6.209, 5.356], [1.535, 0.884, 5.358], [3.072, 3.552, 5.349], [4.612, 6.218, 5.356], [4.614, 0.881, 5.345], [6.155, 3.551, 5.342], [7.696, 6.211, 5.354], [4.616, 0.872, 7.236], [6.162, 3.552, 7.231], [3.069, 3.552, 7.242], [7.693, 6.21, 7.251], [7.702, 0.877, 7.248], [10.766, 6.208, 7.256], [9.232, 3.547, 7.254], [4.615, 6.222, 7.254], [1.532, 0.878, 7.257], [4.615, 2.658, 7.813], [7.698, 2.653, 7.843], [10.776, 7.982, 7.853], [6.152, 5.332, 7.848], [7.684, 7.983, 7.858], [10.764, 2.652, 7.874], [12.307, 5.328, 7.873], [9.229, 5.321, 7.906], [0.002, -0.004, 7.916], [4.628, 2.653, 9.681], [7.695, 2.623, 9.74], [6.188, 0.006, 9.754], [6.135, 5.338, 9.746], [3.06, -0.001, 9.763], [3.108, 5.342, 9.783], [1.539, 2.622, 9.783], [9.23, 5.316, 9.842], [9.224, -0.003, 9.861], [6.167, 3.549, 10.241], [4.624, 0.873, 10.259], [3.092, 3.537, 10.3], [7.679, 6.214, 10.383], [9.222, 3.515, 10.392], [10.784, 6.224, 10.401], [7.655, 0.906, 10.46], [1.58, 0.883, 10.488], [4.631, 6.178, 10.48], [6.132, 3.494, 12.211], [4.661, 0.951, 12.234], [3.192, 3.564, 12.269], [7.139, 6.422, 12.327], [9.226, 3.13, 12.346], [11.015, 6.334, 12.373], [0.053, 0.063, 12.679], [7.144, 1.219, 12.66], [2.19, 1.288, 12.663], [4.728, 5.528, 12.651], [10.652, 4.43, 14.056], [8.493, 5.789, 14.374], [5.886, 7.304, 14.74], [3.597, 0.55, 14.669], [5.842, 2.0, 14.731], [5.956, 4.673, 14.707], [10.526, 7.327, 14.752], [3.564, 3.282, 14.888], [8.208, 3.258, 14.742], [3.426, 5.881, 14.792], [1.263, 2.022, 14.86], [8.191, 0.599, 14.832], [7.081, 2.619, 16.941], [9.342, 6.577, 16.872], [2.455, 2.608, 17.015], [4.731, 6.596, 16.94], [11.651, 7.924, 16.995], [9.484, 4.012, 16.743], [7.094, 7.92, 16.914], [4.795, 3.948, 16.976], [4.757, 1.278, 16.988], [7.072, 5.281, 16.952], [9.36, 1.271, 17.006], [11.683, 5.256, 17.042], [9.391, 7.909, 19.164], [7.083, 3.947, 19.162], [4.743, 7.938, 19.164], [2.451, 3.938, 19.248], [9.378, 2.658, 19.146], [11.677, 6.592, 19.245], [4.785, 2.604, 19.23], [7.08, 6.602, 19.145], [7.053, 1.293, 19.169], [9.398, 5.261, 19.167], [2.453, 1.257, 19.154], [4.742, 5.282, 19.166]]}}], "notes_on_the_results": {"notes": ["the search could add or remove atoms at the chemical potentials given, as if from a reservoir, and the interface energy includes what that gained; had the two crystals been their only source, with pure elements left over, the same cells would give 2.15 J/m², or less if those elements reacted in turn"]}, "run_times": ["structure search with the learned potential PET-MAD, 3 runs (195 to 232 atoms): 932 to 1,097 s each on 16 vCPUs (AMD EPYC).", "r²SCAN relaxation in our DFT code, 3 runs (195 to 232 atoms): 273 to 483 s each on 16 vCPUs (Intel Xeon).", "r²SCAN single point in our DFT code (206 atoms): 3,575 s on 16 vCPUs (Intel Xeon).", "r²SCAN single point in our DFT code, 2 runs (195 to 232 atoms): 351 to 573 s each on 16 vCPUs (Intel Xeon)."]}